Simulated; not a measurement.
{"material": "amorphous SiO₂/largely crystalline HfO₂ with an oxide layer of Ta, at 10.9×10¹⁴ cations/cm²", "family": "thinner and thicker dipole layers between amorphous silica and largely crystalline hafnia", "design": {"dopant": "Ta", "codopant": null, "share": 50, "cations": 12}, "added_cations_1e14_per_cm2": {"Ta": 10.88}, "method": "Learned potentials made this structure. NEP89 quenched the two films, and PET-MAD relaxed them, and then, with every mass set to 25 u, melted the middle of the stack at 5000 K, held it at 3200 K for 4.5 ps, cooled it to 1400 K in 9 ps and then to 100 K, and relaxed it. r²SCAN at 500 eV (PAW, Γ point, dipole correction) then relaxed it for up to 12 steps, towards 0.12 eV/Å. Atoms tagged 0 stayed where the potentials put them, and those tagged 2 moved as one body. The undoped stacks' and crystalline oxides' values were calculated beforehand in the DFT code, with the same PAW files. A threshold shift is the vacuum step of a blank, which is the same stack with a layer of HfO₂, less this stack's. The blank's layer has as many cations as this one. What HSE06 adds to the blank is taken from a blank with eight. No cell was tested for whether bonds still join the silica to the hafnia.", "check_against_measurements": "At this dose the method failed its check. With La, Al and Y, mean shifts from the blank were 0.37 V off, where predicting no shift gives 0.29, though the three came out in the measured order. From the stack with no layer, which wasn't the check's zero, they were 0.20 V off. The measured values were interpolated or scaled from other doses, and the other elements and quantities are unchecked at this one. Measured with Ta alone, in other stacks: about +0.1 V from a cap of unknown dose (Sato et al., VLSI Symposium 2008).", "limits": "There is no silicon channel, gate metal or fixed charge, and the layer was put at the interface by hand. The potentials have no explicit long-range electrostatics. PET-MAD's energies favour large dipoles more than r²SCAN's do, so it probably exaggerates differences between layers. The slab's free faces can set its gap. The melt's height is fixed by an assumed volume for each oxide, which the added thickness mostly repeats.", "note": "This is one small glass. Its step scatters from glass to glass by 0.6 to 1.2 V, depending on the layer, so only the mean of many is a prediction. A state's shares are as the DFT code divides it among the atoms, and another division would give other shares.", "zero_of_the_shifts": "The blank only adds HfO₂ to HfO₂, which should shift nothing, yet its vacuum step lies 0.41 ± 0.05 V from that of the stack with no layer, for an unknown cause. So the zero of these shifts is unsure by about that much, and those from the blank were mostly more negative than the measured ones. This layer's mean shift is negative from the blank and positive from the stack with no layer, so the calculation doesn't show which way it moves a threshold.", "threshold_shift_of_all_cells_V": {"mean": -0.365, "standard_error": 0.061, "cells": 128, "mean_from_the_stack_with_no_layer": 0.045}, "r2SCAN": {"vacuum_step_hafnia_less_silica_eV": -1.434, "slab_gap_eV": 3.271, "highest_filled_state_shares": {"Si": 0.0, "O": 0.94, "Hf": 0.05, "Ta": 0.01}, "lowest_empty_state_shares": {"Si": 0.48, "O": 0.51, "Hf": 0.0, "Ta": 0.02}, "threshold_shift_V": 0.119, "largest_force_left_eV_per_angstrom": 0.054, "dopants": {"Ta": {"effective_coordination_number": 5.13, "oxygen_bond_angstrom": 1.936, "share_of_its_oxygens_on_Si": 0.31, "share_of_its_oxygens_on_Hf": 0.29}}, "Si_O_Si_bridges": 40, "oxygens_on_one_Si": 15, "O_O_bonds": 0}, "structure_from_the_learned_potentials": {"cell_angstrom": [10.5, 10.5, 32.0], "elements": "Si Si Si Si O Si O O O O O O O O Si O Si O O O O Si Si O Si O Si Si O Si O Si O O Si O O Si Si O Si O O O Si O Si O O O O O O O O Si O O O Si O O O O O O Si O O O Si O O O O Hf Hf Hf O O Hf O Hf O Hf O O Hf O O Hf Hf O O Hf Hf O O Hf Hf O O O O Hf O O Hf O Hf O O Hf O O O O O O O Hf O O O O Hf Hf O O O O O Hf Hf O O O O O O O O Hf Hf Ta Ta O O Ta O O Ta Ta O O O Ta O O O O O O O O Ta O O O O O O Ta O O O O Ta O O Ta O O Ta Ta O", "tags": "101101010100101010011001100100000010100100011100110111110010110101011110122222222111122111122121111111221112212121212212111211212211122212122222111111111111111111111111111111111111111111", "positions_angstrom": [[5.744, 0.446, 16.422], [0.029, 0.477, 6.476], [5.989, 0.206, 11.632], [1.929, 0.336, 10.037], [0.359, 4.674, 5.836], [7.773, 2.549, 11.454], [9.82, 3.483, 7.858], [4.604, 9.821, 16.058], [0.684, 6.24, 8.046], [9.679, 6.334, 20.56], [0.181, 1.954, 5.824], [3.672, 9.9, 8.128], [0.23, 6.094, 10.899], [10.15, 7.222, 5.847], [3.655, 4.287, 9.452], [7.643, 7.976, 5.925], [0.459, 5.504, 9.407], [6.54, 6.491, 7.723], [8.519, 3.264, 5.556], [6.343, 1.792, 11.507], [1.656, 6.153, 13.114], [5.299, 6.483, 8.735], [2.772, 0.63, 7.526], [3.986, 2.811, 13.221], [8.788, 10.392, 11.744], [7.267, 3.893, 7.778], [9.726, 9.904, 8.996], [1.79, 7.1, 14.419], [4.418, 3.445, 8.227], [9.18, 8.419, 6.352], [9.658, 9.838, 5.676], [4.358, 3.107, 6.656], [4.987, 6.878, 5.644], [2.139, 1.494, 8.754], [8.857, 3.808, 13.85], [1.559, 10.446, 6.684], [3.252, 7.778, 14.323], [0.732, 6.16, 6.416], [6.57, 6.749, 6.135], [5.041, 7.95, 9.409], [3.713, 6.039, 6.307], [9.44, 8.628, 7.971], [3.912, 6.239, 7.911], [3.516, 3.262, 10.713], [4.388, 9.425, 9.516], [0.793, 8.331, 14.3], [8.556, 4.02, 8.733], [9.779, 0.637, 7.92], [4.829, 10.222, 12.623], [9.774, 5.091, 13.365], [2.232, 6.563, 5.914], [1.703, 1.165, 11.404], [4.907, 5.338, 9.859], [7.316, 9.988, 12.253], [8.176, 3.168, 10.035], [0.497, 5.358, 12.344], [7.074, 5.351, 5.485], [8.817, 5.601, 9.056], [7.481, 6.129, 18.563], [9.993, 3.36, 6.247], [1.048, 3.921, 11.86], [5.602, 10.315, 10.098], [3.708, 4.437, 5.959], [0.696, 9.876, 9.669], [3.584, 1.677, 6.568], [9.656, 2.454, 14.208], [7.146, 3.866, 6.153], [2.013, 4.755, 9.399], [3.1, 9.772, 10.463], [8.713, 9.87, 10.207], [10.087, 9.353, 14.199], [5.812, 2.971, 5.923], [0.951, 3.099, 22.141], [0.719, 6.861, 26.463], [7.722, 6.86, 26.455], [4.222, 0.242, 24.985], [5.971, 2.906, 26.086], [7.721, 0.244, 24.987], [5.971, 4.377, 24.693], [9.474, 6.905, 24.5], [9.47, 2.906, 26.092], [5.819, 0.878, 20.733], [4.171, 9.727, 21.212], [7.811, 0.605, 22.608], [0.743, 9.718, 21.172], [5.973, 6.904, 24.5], [9.472, 4.377, 24.701], [4.42, 4.584, 20.995], [4.329, 3.518, 19.16], [4.294, 5.711, 22.817], [7.678, 10.076, 20.802], [7.722, 5.492, 24.982], [7.717, 4.054, 26.513], [2.464, 5.414, 20.891], [0.722, 5.494, 24.988], [6.348, 2.405, 19.073], [4.082, 3.036, 22.252], [4.08, 8.248, 22.639], [0.52, 4.675, 20.901], [2.48, 1.771, 22.44], [2.451, 4.883, 18.033], [7.181, 10.328, 15.99], [2.468, 1.657, 24.503], [2.47, 9.63, 24.701], [9.441, 2.075, 22.424], [7.772, 3.046, 22.915], [10.348, 9.154, 19.299], [0.719, 0.244, 24.988], [5.973, 1.654, 24.502], [5.867, 7.148, 22.429], [2.468, 6.908, 24.504], [10.03, 1.006, 20.642], [4.221, 5.492, 24.984], [6.193, 3.495, 20.845], [4.223, 6.859, 26.458], [4.814, 6.259, 17.871], [9.47, 9.628, 24.696], [4.222, 4.051, 26.511], [4.232, 0.531, 22.889], [5.972, 9.626, 24.696], [6.093, 2.096, 22.396], [6.259, 8.961, 21.714], [7.705, 6.326, 22.788], [0.721, 1.611, 26.463], [5.563, 1.044, 17.884], [9.519, 7.199, 22.428], [2.471, 2.906, 26.088], [0.711, 0.539, 22.879], [7.72, 9.302, 26.513], [0.718, 9.304, 26.514], [0.819, 8.261, 22.653], [2.487, 0.513, 20.896], [2.449, 7.074, 22.285], [2.47, 8.156, 26.09], [4.222, 9.301, 26.512], [0.722, 4.054, 26.515], [0.581, 5.75, 22.753], [7.722, 1.611, 26.462], [2.423, 8.512, 20.814], [4.22, 1.609, 26.457], [2.471, 4.378, 24.699], [9.471, 1.657, 24.506], [5.972, 8.154, 26.086], [9.47, 8.155, 26.086], [7.217, 8.387, 15.577], [2.434, 2.709, 12.152], [8.096, 4.113, 15.244], [8.75, 8.522, 14.49], [9.182, 7.156, 18.743], [5.936, 8.439, 14.28], [9.987, 9.843, 12.662], [4.183, 9.411, 14.264], [7.602, 4.931, 16.848], [2.232, 1.781, 16.349], [7.799, 3.626, 12.647], [7.104, 6.431, 15.87], [0.822, 5.286, 17.255], [1.67, 2.556, 14.061], [7.714, 8.33, 19.573], [0.582, 6.712, 18.502], [0.38, 3.838, 18.968], [9.365, 5.65, 17.274], [9.149, 8.34, 17.138], [9.309, 3.417, 20.832], [0.235, 3.673, 16.315], [3.558, 2.184, 14.984], [10.315, 0.028, 15.347], [8.968, 1.484, 11.707], [7.939, 1.119, 19.384], [6.325, 8.35, 17.303], [3.01, 0.363, 14.281], [1.484, 6.225, 15.746], [9.586, 2.356, 19.175], [5.486, 6.332, 20.58], [9.21, 9.028, 21.664], [3.791, 3.95, 15.805], [4.837, 8.907, 19.49], [10.486, 9.758, 17.479], [8.192, 3.3, 18.276], [1.584, 9.257, 17.079], [0.501, 2.004, 15.547], [5.33, 1.63, 15.364], [10.357, 1.258, 17.651], [5.921, 7.55, 18.895], [4.218, 4.544, 17.541], [6.072, 3.846, 17.347]]}, "structure_after_r2SCAN": {"cell_angstrom": [10.5, 10.5, 32.0], "elements": "Si Si Si Si O Si O O O O O O O O Si O Si O O O O Si Si O Si O Si Si O Si O Si O O Si O O Si Si O Si O O O Si O Si O O O O O O O O Si O O O Si O O O O O O Si O O O Si O O O O Hf Hf Hf O O Hf O Hf O Hf O O Hf O O Hf Hf O O Hf Hf O O Hf Hf O O O O Hf O O Hf O Hf O O Hf O O O O O O O Hf O O O O Hf Hf O O O O O Hf Hf O O O O O O O O Hf Hf Ta Ta O O Ta O O Ta Ta O O O Ta O O O O O O O O Ta O O O O O O Ta O O O O Ta O O Ta O O Ta Ta O", "tags": "101101010100101010011001100100000010100100011100110111110010110101011110122222222111122111122121111111221112212121212212111211212211122212122222111111111111111111111111111111111111111111", "positions_angstrom": [[5.906, 0.724, 16.522], [0.029, 0.477, 6.476], [6.017, 0.252, 11.648], [1.924, 0.384, 10.068], [0.359, 4.674, 5.836], [7.784, 2.626, 11.5], [9.82, 3.483, 7.858], [4.8, 10.062, 16.178], [0.684, 6.24, 8.046], [9.83, 6.734, 20.697], [0.181, 1.954, 5.824], [3.672, 9.9, 8.128], [0.287, 6.148, 10.881], [10.15, 7.222, 5.847], [3.68, 4.274, 9.464], [7.643, 7.976, 5.925], [0.504, 5.502, 9.414], [6.54, 6.491, 7.723], [8.519, 3.264, 5.556], [6.363, 1.844, 11.535], [1.616, 6.493, 13.148], [5.299, 6.483, 8.735], [2.772, 0.63, 7.526], [4.048, 3.03, 13.285], [8.826, 10.477, 11.78], [7.267, 3.893, 7.778], [9.726, 9.904, 8.996], [1.898, 7.395, 14.462], [4.418, 3.445, 8.227], [9.18, 8.419, 6.352], [9.658, 9.838, 5.676], [4.358, 3.107, 6.656], [4.987, 6.878, 5.644], [2.139, 1.494, 8.754], [8.886, 3.998, 13.884], [1.559, 10.446, 6.684], [3.427, 7.922, 14.412], [0.732, 6.16, 6.416], [6.57, 6.749, 6.135], [5.028, 7.96, 9.404], [3.713, 6.039, 6.307], [9.44, 8.628, 7.971], [3.912, 6.239, 7.911], [3.568, 3.25, 10.722], [4.388, 9.444, 9.53], [1.06, 8.746, 14.364], [8.556, 4.02, 8.733], [9.779, 0.637, 7.92], [4.858, 10.287, 12.654], [9.807, 5.242, 13.326], [2.232, 6.563, 5.914], [1.715, 1.26, 11.412], [4.925, 5.337, 9.856], [7.354, 10.056, 12.273], [8.174, 3.207, 10.061], [0.576, 5.548, 12.38], [7.074, 5.351, 5.485], [8.817, 5.601, 9.056], [7.6, 6.433, 18.686], [9.993, 3.36, 6.247], [1.274, 4.139, 12.009], [5.613, 10.327, 10.125], [3.708, 4.437, 5.959], [0.703, 9.907, 9.678], [3.584, 1.677, 6.568], [9.715, 2.693, 14.322], [7.146, 3.866, 6.153], [2.031, 4.736, 9.407], [3.11, 9.826, 10.478], [8.753, 9.931, 10.245], [10.237, 9.621, 14.298], [5.812, 2.971, 5.923], [1.122, 3.536, 22.261], [0.881, 7.335, 26.602], [7.884, 7.334, 26.595], [4.384, 0.716, 25.124], [6.133, 3.38, 26.225], [7.884, 0.717, 25.126], [6.133, 4.851, 24.832], [9.636, 7.379, 24.639], [9.633, 3.38, 26.231], [5.929, 1.259, 20.85], [4.337, 10.148, 21.345], [7.97, 1.031, 22.706], [0.918, 10.143, 21.308], [6.135, 7.378, 24.639], [9.634, 4.851, 24.841], [4.572, 4.985, 21.106], [4.452, 3.885, 19.272], [4.455, 6.136, 22.943], [7.816, 10.424, 20.942], [7.884, 5.965, 25.122], [7.88, 4.528, 26.652], [2.626, 5.82, 21.008], [0.884, 5.967, 25.127], [6.484, 2.758, 19.19], [4.237, 3.47, 22.382], [4.24, 8.668, 22.768], [0.683, 5.094, 21.015], [2.637, 2.206, 22.581], [2.589, 5.279, 18.131], [7.354, 10.639, 16.046], [2.63, 2.131, 24.642], [2.632, 10.104, 24.841], [9.594, 2.5, 22.544], [7.925, 3.461, 23.019], [10.524, 9.592, 19.451], [0.882, 0.718, 25.128], [6.135, 2.128, 24.642], [6.025, 7.554, 22.571], [2.63, 7.382, 24.644], [10.283, 1.452, 20.745], [4.384, 5.966, 25.123], [6.335, 3.872, 20.944], [4.385, 7.332, 26.597], [4.917, 6.617, 18.007], [9.632, 10.102, 24.836], [4.384, 4.525, 26.65], [4.399, 0.97, 23.026], [6.134, 10.1, 24.835], [6.246, 2.499, 22.512], [6.42, 9.381, 21.903], [7.87, 6.752, 22.944], [0.883, 2.085, 26.602], [5.813, 1.342, 17.988], [9.682, 7.621, 22.561], [2.633, 3.379, 26.228], [0.872, 0.984, 23.019], [7.882, 9.776, 26.652], [0.88, 9.777, 26.653], [0.982, 8.687, 22.786], [2.659, 0.934, 21.046], [2.61, 7.499, 22.41], [2.632, 8.63, 26.229], [4.384, 9.774, 26.651], [0.884, 4.528, 26.655], [0.737, 6.18, 22.871], [7.884, 2.085, 26.601], [2.582, 8.923, 20.941], [4.383, 2.083, 26.596], [2.634, 4.852, 24.838], [9.633, 2.131, 24.645], [6.134, 8.628, 26.225], [9.632, 8.629, 26.225], [7.406, 8.691, 15.723], [2.511, 2.782, 12.216], [8.147, 4.407, 15.272], [8.981, 8.697, 14.681], [9.272, 7.452, 18.87], [6.125, 8.712, 14.411], [10.024, 9.996, 12.739], [4.347, 9.578, 14.387], [7.759, 5.208, 16.922], [2.33, 2.06, 16.436], [7.825, 3.708, 12.697], [7.231, 6.738, 16.019], [0.951, 5.62, 17.347], [1.742, 2.633, 14.122], [7.864, 8.636, 19.751], [0.684, 7.054, 18.585], [0.538, 4.213, 19.072], [9.488, 5.942, 17.392], [9.276, 8.674, 17.318], [9.477, 3.831, 20.94], [0.392, 4.001, 16.371], [3.667, 2.439, 15.078], [10.416, 0.305, 15.44], [8.986, 1.572, 11.76], [8.105, 1.536, 19.618], [6.547, 8.699, 17.464], [3.246, 0.586, 14.429], [1.538, 6.55, 15.794], [9.758, 2.732, 19.305], [5.68, 6.704, 20.73], [9.373, 9.457, 21.812], [3.906, 4.212, 15.921], [5.023, 9.251, 19.657], [10.635, 10.093, 17.617], [8.329, 3.619, 18.362], [1.722, 9.578, 17.208], [0.581, 2.286, 15.663], [5.438, 1.914, 15.492], [10.456, 1.602, 17.734], [6.057, 7.87, 19.02], [4.341, 4.885, 17.636], [6.198, 4.202, 17.464]]}, "run_times": ["melt and quench of 2 cells with the learned potential PET-MAD, 64 runs (186 atoms): 2,757 to 5,511 s each on 4 vCPUs (AMD EPYC, Intel Xeon).", "r²SCAN relaxation, 128 runs (186 atoms): 140 to 1,916 s each on 16 vCPUs (AMD EPYC, Intel Xeon).", "HSE06 single point, 4 runs (186 atoms): 699 to 1,373 s each on 16 vCPUs (AMD EPYC, Intel Xeon)."]}